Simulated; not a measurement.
{"formula": "Cu3TaTeSe3", "space_group": "R3m", "property": "relaxed structure and formation energy", "method": {"name": "r²SCAN", "program": "dft", "known_error": "On compounds other than oxides and halides in our tests, it missed measured formation enthalpies by 0.06 eV per atom and volumes by 1.6% on average. Its competing phases and elements may have used one too. Put on one zero, their energies agreed within 0.13 meV per atom in nine of ten, but about one magnetic run in fifty ended in another state."}, "notes": ["A learned potential took the relaxation's first steps, and DFT finished it. No distortion of lower symmetry was looked for, except any that an order of spins or orbitals brings, so the crystal may be unstable against one.", "The values with spin–orbit coupling rest on a further run, with no atom moved. All the others leave it out.", "The hull is built from a list of measured and predicted phases of these elements, in the same method. Most of those were relaxed by a learned potential and then loosely by DFT, which in a few left the potential's cell as it was.", "In our tests the cohesive energies of 22 transition metals missed by 0.4 eV per atom on average, and a compound carries its elements' errors in proportion.", "The formation energy is relative to fcc Cu, bcc Ta, trigonal Te and trigonal Se.", "Our list of phases has no other structure of this formula, so none was compared.", "r²SCAN puts Cu's and Ag's filled d levels too high, so such a compound's gap is typically 0.6 to 1.1 eV too narrow, and can close."], "values": {"formation_energy_eV_per_atom": -0.531, "energy_above_hull_meV_per_atom": 0, "cohesive_energy_eV_per_atom": 4.22, "band_gap_eV": 1.58, "gap_is_direct": false, "least_direct_gap_eV": 2.07, "density_g_per_cm3": 6.45, "volume_Å3_per_atom": 23.68, "magnetic_order": "none", "formation_energy_with_spin_orbit_eV_per_atom": -0.528, "band_gap_with_spin_orbit_eV": 1.5, "least_direct_gap_with_spin_orbit_eV": 2.06, "dimensions_of_bonding": 3, "is_polar": true, "nearest_neighbours_Å": {"Ta–Se": 2.44, "Cu–Se": 2.45, "Cu–Te": 2.6}, "neighbours": {"Cu": "3 Se (1 at 2.45 and 2 at 2.46 Å), 1 Te at 2.60 Å and 2 Ta at 2.86 and 2.88 Å [CuSe₃Te tetrahedron]", "Ta": "3 Se at 2.44 Å, 1 Te at 2.65 Å and 6 Cu (3 at 2.86 and 3 at 2.88 Å) [TaSe₃Te tetrahedron]", "Te": "3 Cu at 2.60 Å and 1 Ta at 2.65 Å", "Se": "1 Ta at 2.44 Å and 3 Cu (1 at 2.45 and 2 at 2.46 Å)"}, "lowest_mixture_of_other_formulas": [{"formula": "Cu3TaSe4", "space_group": "P-43m", "share_of_atoms": 0.75, "formation_energy_eV_per_atom": -0.599, "structure_is_from": "the Materials Project"}, {"formula": "Cu3TaTe4", "space_group": "P-43m", "share_of_atoms": 0.25, "formation_energy_eV_per_atom": -0.326, "structure_is_from": "the Materials Project"}], "energy_above_that_mixture_meV_per_atom": 0}, "structure": {"cell": {"a": 8.197, "c": 9.766}, "sites": [["Cu", "9b", 0.1654, 0.8346, 0], ["Ta", "3a", 0, 0, 0.1674], ["Te", "3a", 0, 0, 0.4388], ["Se", "9b", 0.1716, 0.8284, 0.7498]], "relaxed_in": "r²SCAN", "before_relaxation": {"source": "a guess, made by putting other elements into another crystal's structure, and relaxing or resizing it with learned potentials", "space_group": "R3m", "cell": {"a": 8.204, "c": 9.769}, "sites": [["Cu", "9b", 0.1649, 0.8351, 0], ["Ta", "3a", 0, 0, 0.1685], ["Te", "3a", 0, 0, 0.4394], ["Se", "9b", 0.1717, 0.8283, 0.75]]}}, "notes_on_the_results": {"notes": ["Through its 1 Te and 3 Se, Cu shares edges with 2 Ta, and corners with 8 Cu (Cu–Se/Te–Cu 105 to 112°). Through its 1 Te and 3 Se, Ta shares edges with 6 Cu.", "The relaxed crystal is itself among the listed phases, one built by analogy with a form of Cu₃TaSe₃S.", "No moments survive from a start with parallel spins.", "The band gap is indirect, from the zone-boundary point k = (0, 1, 0.5) to the zone-boundary point k = (0.5, 0, 0.5). The least direct gap lies at the zone-boundary point k = (0.5, 0, 0.5). Here k is in the reciprocal axes of the conventional cell."]}, "run_times": {"relaxation_and_ground_state": ["The learned potential PET-MAD, first guess at the structure, which DFT may not use (8 atoms): 12 s on 4 vCPUs (AMD EPYC).", "r²SCAN single point, 3 runs (8 atoms): from 8 s (32 k-points) to 20 s (54 k-points, spin-polarised) on 4 vCPUs (AMD EPYC), summing to 47 s.", "r²SCAN relaxation (8 atoms, 54 k-points, 4 steps): 13 s on 4 vCPUs (AMD EPYC).", "r²SCAN single point with band energies, 2 runs (8 atoms, 54 k-points): 13 s (bands at 20 k-points) and 20 s (bands at 50 k-points) on 4 vCPUs (AMD EPYC).", "r²SCAN+SOC single point with band energies (8 atoms, 32 k-points, bands at 9 k-points): 28 s on 4 vCPUs (AMD EPYC).", "Together these used 8.9 vCPU-minutes."]}}